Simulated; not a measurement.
{"formula": "V3OF11", "space_group": "P2_1", "property": "magnetic ground state among collinear orders", "method": {"name": "r²SCAN+U+rVV10 (U = 1 eV on V)", "program": "dft", "known_error": "On oxides and halides with a U in our tests, it told rightly whether a magnet has a net moment or is an antiferromagnet in 158 of 184, missed measured ordered moments by 0.3 μB on average, and gave an order to 10 of 11 that really have none. Its competing phases and elements may have used any of our builds. Put on one zero, their energies agreed within 0.13 meV per atom in nine of ten, but about one magnetic run in fifty ended in another state."}, "notes": ["The moments are spins alone, and a site's is that within a sphere whose radius is about 0.4 of its atom's shortest bond.", "A label such as V1 counts that element's sites, in the structure's order.", "In our tests on five chlorides and bromides, the gap in r²SCAN with a U was up to 1.5 eV too narrow. We have tested no fluoride, whose gap may be several eV too narrow.", "A U can give moments to a compound with one d electron that really has none, as it does the metal SrVO₃, and VO₂, whose ions really pair."], "caution": "Some of these results are doubtful; see the notes after them.", "structure": {"cell": {"a": 5.346, "b": 4.954, "c": 13.866, "beta": 98.47}, "sites": [["V", "2a", 0.1084, 0, 0.1646], ["V", "2a", 0.2501, 0.4839, 0.5], ["V", "2a", 0.3622, 0.0139, 0.8291], ["O", "2a", 0.1055, 0.181, 0.7995], ["F", "2a", 0.0593, 0.8544, 0.0502], ["F", "2a", 0.0664, 0.7935, 0.5345], ["F", "2a", 0.1064, 0.0953, 0.2846], ["F", "2a", 0.2287, 0.5997, 0.3816], ["F", "2a", 0.2136, 0.6946, 0.8685], ["F", "2a", 0.2791, 0.2953, 0.1311], ["F", "2a", 0.2706, 0.3563, 0.617], ["F", "2a", 0.4015, 0.8565, 0.7203], ["F", "2a", 0.4153, 0.7967, 0.2002], ["F", "2a", 0.4363, 0.1727, 0.4654], ["F", "2a", 0.446, 0.0987, 0.9507]], "relaxed_in": "r²SCAN+U+rVV10 (U = 1 eV on V)", "starting_structure": "a calculated one from the Materials Project"}, "values": {"magnetic_order": "ferrimagnetic", "kind_of_order_is_decided_in_this_method": false, "net_moment_μB_per_formula_unit": 1.0, "magnetisation_T": 0.064, "site_moments_μB": {"V1": 0.74, "V2": [0.75, -0.75], "V3": 0.04, "F1": -0.04, "F3": -0.04, "F4": [0.04, -0.04], "F7": [0.04, -0.04]}, "list_of_orders": [{"order": "spins opposed in all of the V2–V2 pairs at 3.64 Å, none of the V1–V1 pairs at 5.18 Å and all of the V1–V2 pairs at 5.19 Å", "energy_meV_per_magnetic_atom": -3.0}, {"order": "spins opposed in all of the V2–V2 pairs at 3.64 Å, none of the V1–V1 pairs at 5.18 Å and none of the V1–V2 pairs at 5.19 Å", "energy_meV_per_magnetic_atom": -3.0}, {"order": "the ground state's order (spins opposed in all of the V2–V2 pairs at 3.64 Å, none of the V1–V1 pairs at 5.18 Å and half of the V1–V2 pairs at 5.19 Å)", "energy_meV_per_magnetic_atom": -3.0}, {"order": "parallel spins", "energy_meV_per_magnetic_atom": 0}]}, "ground_state": {"method": "r²SCAN+U+rVV10", "program": "dft", "energy_above_hull_meV_per_atom": 13}, "notes_on_the_results": {"notes": ["By their coarse meshes of k-points, the list's energies can be several meV off.", "Another structure of this formula, one from the Materials Project in space group Pc, lies 7 meV per atom below the crystal.", "The magnetic order is undecided, since the lowest states are too close to rank with confidence. One of them has opposed spins and no net moment, and the values are for another. Spins are opposed in all of the V2–V2 pairs at 3.64 Å and in none of the V1–V1 pairs at 4.95 Å. The pairs that F bridges at over 140° are V–F–V at 3.64 Å (142°), all opposed.", "This is the lowest state found from 19 collinear starts. The list's distances and energies, per magnetic atom, are from rougher runs with fewer k-points, on the structure relaxed from parallel spins. With the two compared states relaxed and with the full k-points, this state lies 3.2 meV per magnetic atom below parallel spins. The list leaves out further states, from −2.9 up. The atoms that count as magnetic here are 2/3 of the V.", "The electrons with a U may settle in several states, and this is the lowest that a search found in this cell."]}}